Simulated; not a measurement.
{"formula": "C11H15N3O6S", "space_group": "P2_1", "property": "relaxed structure and formation energy", "method": {"name": "r²SCAN+rVV10", "program": "dft", "known_error": "On molecular and organic crystals with hydrogen in our tests, none with a Hubbard U, it put 14 formation energies 0.1 eV per atom below their measured enthalpies, and made volumes 5% too small, on average. Its competing phases and elements may have used any of our builds. Put on one zero, their energies agreed within 0.13 meV per atom in nine of ten, but about one magnetic run in fifty ended in another state."}, "notes": ["The hull is built from a list of measured and predicted phases of these elements, in the same method. Most of those were relaxed by a learned potential and then loosely by DFT, which in a few left the potential's cell as it was.", "The formation energy leaves out zero-point energy, which matters with so much hydrogen, and in our tests those of compounds rich in N–H bonds lay 0.06 to 0.19 eV per atom below their measured enthalpies.", "The cohesive energy is relative to free atoms, and not to free molecules.", "An organic compound can lie far above the hull and still keep, since its bonds change only over high barriers.", "The groups are judged by their atoms' distances, and leave out bonds to metals.", "A label such as C1 counts that element's sites, in the structure's order.", "The formation energy is relative to graphite, H₂ molecules, O₂ molecules, N₂ molecules and orthorhombic S₈.", "Our list of phases has no other structure of this formula, so none was compared.", "In a crystal of molecules, the gap in r²SCAN+rVV10 was typically 35 to 45% narrower than by G₀W₀ in our tests."], "caution": "Some of these results are doubtful; see the notes after them.", "structure": {"cell": {"a": 5.277, "b": 7.062, "c": 17.137, "beta": 92.26}, "sites": [["C", "2a", 0.0337, -0.0226, 0.2354], ["C", "2a", 0.0345, 0.2858, 0.732], ["C", "2a", 0.1744, 0.6873, 0.538], ["C", "2a", 0.1935, 0.0899, 0.0475], ["C", "2a", 0.224, 0.2488, 0.2912], ["C", "2a", 0.2977, 0, 0.2038], ["C", "2a", 0.2876, 0.2838, 0.0744], ["C", "2a", 0.3462, 0.2144, 0.2125], ["C", "2a", 0.3567, 0.539, 0.5507], ["C", "2a", 0.4165, 0.878, 0.6344], ["C", "2a", 0.4453, 0.0647, 0.3982], ["H", "2a", -0.0112, 0.0764, 0.0526], ["H", "2a", 0.0538, 0.1846, 0.7803], ["H", "2a", 0.1102, 0.5167, 0.8093], ["H", "2a", 0.1211, 0.9727, 0.5637], ["H", "2a", 0.1448, 0.391, 0.2952], ["H", "2a", 0.22, 0.2979, 0.7065], ["H", "2a", 0.2068, 0.3904, 0.0351], ["H", "2a", 0.2224, 0.4615, 0.1638], ["H", "2a", 0.2819, 0.6593, 0.311], ["H", "2a", 0.2462, 0.0581, 0.9878], ["H", "2a", 0.3253, 0.4054, 0.5212], ["H", "2a", 0.3016, 0.9576, 0.3862], ["H", "2a", 0.4381, 0.9208, 0.2396], ["H", "2a", 0.4498, 0.7468, 0.7845], ["H", "2a", 0.4955, 0.2904, 0.0701], ["O", "2a", -0.019, 0.6782, 0.4955], ["O", "2a", 0.0305, 0.1156, 0.2979], ["O", "2a", 0.1316, 0.7233, 0.329], ["O", "2a", 0.2072, 0.7342, 0.097], ["O", "2a", 0.3903, 0.4153, 0.9047], ["O", "2a", 0.4371, 1.0214, 0.6754], ["N", "2a", 0.205, 0.3207, 0.1529], ["N", "2a", 0.2286, 0.8547, 0.5786], ["N", "2a", 0.4158, 0.2287, 0.3562], ["S", "2a", 0.3394, 0.9129, 0.1072]], "relaxed_in": "r²SCAN+rVV10", "before_relaxation": {"source": "a measured one from the Crystallography Open Database", "space_group": "P2_1", "cell": {"a": 5.365, "b": 7.13, "c": 17.272, "beta": 90.39}, "sites": [["C", "2a", 0.0299, 0, 0.2331], ["C", "2a", 0.0595, 0.3044, 0.7487], ["C", "2a", 0.1978, 0.6264, 0.5285], ["C", "2a", 0.1992, 0.1618, 0.0521], ["C", "2a", 0.2441, 0.2372, 0.3005], ["C", "2a", 0.2909, 0.0206, 0.1993], ["C", "2a", 0.2918, 0.3437, 0.0882], ["C", "2a", 0.3532, 0.2253, 0.2193], ["C", "2a", 0.3563, 0.4777, 0.5561], ["C", "2a", 0.4064, 0.8384, 0.6194], ["C", "2a", 0.4649, 0.0177, 0.391], ["H", "2a", 0.0191, 0.1555, 0.0558], ["H", "2a", 0.0867, 0.2368, 0.7968], ["H", "2a", 0.0905, 0.5604, 0.8018], ["H", "2a", 0.1414, 0.887, 0.5475], ["H", "2a", 0.1787, 0.3638, 0.3091], ["H", "2a", 0.2177, 0.3121, 0.7221], ["H", "2a", 0.222, 0.4498, 0.0605], ["H", "2a", 0.232, 0.4852, 0.1853], ["H", "2a", 0.241, 0.6976, 0.274], ["H", "2a", 0.2431, 0.1588, 0.9977], ["H", "2a", 0.3361, 0.356, 0.5377], ["H", "2a", 0.3586, 0.9224, 0.3745], ["H", "2a", 0.4037, 0.94, 0.2293], ["H", "2a", 0.467, 0.7497, 0.7811], ["H", "2a", 0.472, 0.3502, 0.0847], ["O", "2a", 0.0374, 0.6121, 0.4771], ["O", "2a", 0.0478, 0.1078, 0.3038], ["O", "2a", 0.1076, 0.7061, 0.2966], ["O", "2a", 0.2003, 0.8001, 0.0806], ["O", "2a", 0.4026, 0.4715, 0.9118], ["O", "2a", 0.4155, 0.9918, 0.6504], ["N", "2a", 0.2172, 0.3509, 0.169], ["N", "2a", 0.2353, 0.7965, 0.563], ["N", "2a", 0.4349, 0.194, 0.3607], ["S", "2a", 0.3327, 0.9683, 0.0998]]}}, "values": {"formation_energy_eV_per_atom": -0.378, "energy_above_hull_meV_per_atom": 230, "cohesive_energy_eV_per_atom": 4.67, "band_gap_eV": 3.95, "gap_is_direct": false, "least_direct_gap_eV": 3.97, "density_g_per_cm3": 1.65, "volume_Å3_per_atom": 8.86, "magnetic_order": "none", "covalent_groups_of_non_metals_per_formula_unit": {"C11H15N3O6S": 1}, "dimensions_of_bonding": 0, "is_polar": true, "nearest_neighbours_Å": {"H–O": 0.97, "H–N": 1.02, "C–H": 1.08, "C–O": 1.23, "C–N": 1.36, "O–S": 1.45}, "neighbours": {"C1": "1 H at 1.09 Å, 1 O at 1.45 Å and 2 C at 1.51 and 1.52 Å", "C2": "2 H at 1.09 and 1.10 Å (107° apart), 1 O at 1.41 Å and 1 C at 1.51 Å (O–C–C 114°)", "C3": "1 O at 1.23 Å, 1 N at 1.40 Å and 1 C at 1.43 Å", "C4": "2 H at 1.09 Å (110° apart), 1 C at 1.52 Å and 1 S at 1.77 Å (C–C–S 109°)", "C5": "1 H at 1.09 Å, 1 O at 1.40 Å, 1 N at 1.48 Å and 1 C at 1.54 Å", "C6": "1 H at 1.10 Å, 2 C at 1.52 and 1.54 Å (C–C–C 103°) and 1 S at 1.79 Å", "C7": "2 H at 1.09 and 1.10 Å (107° apart), 1 N at 1.45 Å and 1 C at 1.52 Å (N–C–C 110°)", "C8": "1 H at 1.10 Å, 1 N at 1.45 Å and 2 C at 1.54 Å", "C9": "1 H at 1.08 Å and 2 C at 1.35 and 1.43 Å (C–C–C 120°)", "C10": "1 O at 1.23 Å and 2 N at 1.36 and 1.38 Å", "C11": "1 H at 1.08 Å, 1 C at 1.35 Å and 1 N at 1.37 Å (C–C–N 122°)", "H1, H2, H3, H5, H6, H7, H10, H11, H12, H13, H14 and H15": "1 C at 1.08 to 1.10 Å", "H4": "1 N at 1.03 Å, facing 1 O at 1.84 Å (N–H···O 157°)", "H8": "1 N at 1.02 Å, facing 1 O at 2.24 Å (N–H···O 138°)", "H9": "1 O at 0.97 Å, facing 1 O at 1.78 Å (O–H···O 154°)", "O1 and O6": "1 C at 1.23 Å", "O2": "2 C at 1.40 and 1.45 Å (111° apart)", "O3": "1 H at 0.97 Å and 1 C at 1.41 Å", "O4 and O5": "1 S at 1.45 Å", "N1 and N2": "1 H at 1.02 to 1.03 Å and 2 C at 1.36 to 1.45 Å (C–N–C 113 to 126°)", "N3": "3 C (1 at 1.37, 1 at 1.38 and 1 at 1.48 Å)", "S": "2 O at 1.45 Å (118° apart) and 2 C at 1.77 and 1.79 Å"}, "lowest_mixture_of_other_formulas": [{"formula": "(NH4)2CO3·H2O", "space_group": "Pnma", "share_of_atoms": 0.472, "formation_energy_eV_per_atom": -0.855, "structure_is_from": "OQMD"}, {"formula": "C", "share_of_atoms": 0.278}, {"formula": "(NH4)2SO4", "space_group": "Pna2_1", "share_of_atoms": 0.156, "formation_energy_eV_per_atom": -0.92, "structure_is_from": "the Materials Project"}, {"formula": "(NH4)2S5", "space_group": "P2_1/c", "share_of_atoms": 0.052, "formation_energy_eV_per_atom": -0.3, "structure_is_from": "the Materials Project"}, {"formula": "H2O", "space_group": "R-3", "share_of_atoms": 0.042, "formation_energy_eV_per_atom": -1.067, "structure_is_from": "the Materials Project"}], "energy_above_that_mixture_meV_per_atom": 230}, "measured": ["Measured at 285 K: a = 5.365 Å, b = 7.130 Å, c = 17.272 Å and β = 90.39° (Sun et al., Acta Crystallographica E, 2007; COD 2212145). The relaxed volume is 3.4% smaller. In the measured cell, the relaxed fractional coordinates put the farthest atom 0.73 Å from its measured place. One C atom's nearest N in the measured crystal lies at 1.37 Å, and in the relaxed one those two lie 1.40 Å apart. Either the calculation or the measurement may be at fault, since published coordinates are often much less sure than the cell."], "notes_on_the_results": {"notes": ["DFT reaches this structure both by itself and after a learned potential has taken the relaxation's first steps. No distortion of lower symmetry was looked for, except any that an order of spins or orbitals brings, so the crystal may be unstable against one.", "The crystal's relaxation moved far from the starting structure.", "The strongest bonds, judged by their lengths, form separate C₁₁H₁₅O₆N₃S groups, and the shortest contact between those is H–O at 1.78 Å. Between atoms other than H it is O–O at 2.69 Å.", "No moments survive from a start with parallel spins.", "The band gap is indirect, from the zone-boundary point k = (0.5, 0, −0.5) to the zone-boundary point k = (0.5, 0.5, 0). The least direct gap lies at the zone-boundary point k = (0.5, 0, 0). Here k is in the reciprocal axes of the conventional cell."]}, "run_times": {"relaxation_and_ground_state": ["The learned potential PET-MAD, first guess at the structure, which DFT may not use (72 atoms): 56 s on 4 vCPUs (AMD EPYC).", "r²SCAN+rVV10 single point, 2 runs (72 atoms, 16 k-points, spin-polarised): 12 to 31 s each on 16 vCPUs.", "r²SCAN+rVV10 relaxation, 4 runs (72 atoms): from 12 s (12 k-points, 5 steps) to 38 s (70 k-points, 2 steps) on 16 vCPUs, summing to 1.8 min.", "r²SCAN+rVV10 single point with band energies, 3 runs (72 atoms, 16 k-points): from 11 s (bands at 8 k-points) to 48 s (bands at 50 k-points) on 16 vCPUs, summing to 90 s.", "Together these used 68 vCPU-minutes."]}}